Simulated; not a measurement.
{"formula": "Na2NiPtO4", "space_group": "P2/m", "property": "magnetic ground state among collinear orders", "method": {"name": "r²SCAN+U (U = 2.4 eV on Ni)", "program": "dft", "known_error": "On oxides and halides with a U in our tests, it told rightly whether a magnet has a net moment or is an antiferromagnet in 158 of 184, missed measured ordered moments by 0.3 μB on average, and gave an order to 10 of 11 that really have none. Its competing phases and elements may have used any of our builds. Put on one zero, their energies agreed within 0.13 meV per atom in nine of ten, but about one magnetic run in fifty ended in another state."}, "notes": ["The moments are spins alone, and a site's is that within a sphere whose radius is about 0.4 of its atom's shortest bond.", "A label such as O1 counts that element's sites, in the structure's order.", "The values with spin–orbit coupling rest on a further run, with no atom moved and the spins started along c. All the others leave it out.", "In our tests on oxides of divalent Mn or Ni, the gap in r²SCAN with a U was mostly too narrow, by up to 1.8 eV."], "caution": "Some of these results are doubtful; see the notes after them.", "values": {"magnetic_order": "antiferromagnetic", "kind_of_order_is_decided_in_this_method": true, "net_moment_μB_per_formula_unit": 0.0, "site_moments_μB": {"Ni": [1.69, -1.69], "O1": [0.1, -0.1], "O2": [0.04, -0.04]}, "with_spin_orbit": {"sizes_of_spin_moments_μB": {"Ni": 1.69}}, "without_it_on_the_same_k_points": {"sizes_of_spin_moments_μB": {"Ni": 1.69}}, "list_of_orders": [{"order": "the ground state's order (spins opposed in none of the Ni–Ni pairs at 3.09 Å, all at 5.36 Å and none at 5.49 Å)", "energy_meV_per_magnetic_atom": -2.2}, {"order": "spins opposed in none of the Ni–Ni pairs at 3.09 Å, all at 5.36 Å and all at 5.49 Å", "energy_meV_per_magnetic_atom": -2.1}, {"order": "spins opposed in none of the Ni–Ni pairs at 3.09 Å, none at 5.36 Å and all at 5.49 Å", "energy_meV_per_magnetic_atom": -0.5}, {"order": "parallel spins", "energy_meV_per_magnetic_atom": 0}, {"order": "spins opposed in all of the Ni–Ni pairs at 3.09 Å, none at 5.36 Å and none at 5.49 Å", "energy_meV_per_magnetic_atom": 3.8}]}, "structure": {"cell": {"a": 5.363, "b": 3.091, "c": 5.487, "beta": 109.02}, "sites": [["Na", "1a", 0, 0, 0], ["Na", "1e", 0.5, 0.5, 0], ["Ni", "1f", 0, 0.5, 0.5], ["Pt", "1g", 0.5, 0, 0.5], ["O", "2m", 0.2407, 0, 0.7043], ["O", "2n", 0.2776, 0.5, 0.2999]], "relaxed_in": "r²SCAN+U (U = 2.4 eV on Ni)", "starting_structure": "a calculated one from the Alexandria database"}, "ground_state": {"method": "r²SCAN+U", "program": "dft", "energy_above_hull_meV_per_atom": 0}, "notes_on_the_results": {"notes": ["By their coarse meshes of k-points, the list's energies can be several meV off.", "Spins are parallel out to 3.09 Å, and opposed in all of the Ni–Ni pairs at 5.36 Å and in none at 5.49 Å. The spins form alternating (100) layers, 5.1 Å apart.", "This is the lowest state found from ten collinear starts. The list's distances and energies, per Ni, are from rougher runs with fewer k-points, on the structure relaxed from parallel spins. With the full k-points, and relaxed only where that promised a gain, this state lies 2.2 meV per Ni below parallel spins. Relaxing this order promised next to no gain, so its structure is the one to which the parallel start relaxed. The list leaves out further states, from +0.5 up."]}}